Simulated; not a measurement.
{"formula": "Ba2Pd4AgBi3", "space_group": "P-4m2", "property": "optical response and colour of a metal", "method": {"name": "r²SCAN+rVV10", "program": "dft", "known_error": "In our tests on 21 metals, its reflectance near 633 nm missed the measured one by 4 percentage points in the median, but by 19 to 28 in copper, TiN and AuAl₂, and in an earlier test by 38 in VN."}, "notes": ["The spectrum is that of independent particles, without local fields or spin–orbit coupling. The free electrons' damping isn't calculated, but taken as 0.1 eV. The transitions between bands are smeared by 0.1 eV, and their lifetimes, which would smooth peaks and dips, are left out.", "A reflectance is a flat surface's at normal incidence, and the colour is that of its mirror reflection in daylight. They and ε are means over polarisations. The film is free-standing and has that mean ε, and the sunlight is AM1.5G. The sphere is far smaller than the wavelength, and a value for a range is a mean over photon energy.", "The lowest plasmon is taken as the first energy at which ε₁ rises through zero with an ε₂ under 2, or under 5 if that zero is sharp. The strongest peak of energy loss can lie far higher. Over 8 eV ε₁ often grazes zero, so the plasmon can be many eV wide, and another zero could have counted. Its energy hasn't been tested against measurement."], "values": {"unscreened_plasma_energy_of_free_electrons_eV": 3.72, "least_unscreened_plasma_energy_over_polarisations_eV": 2.48, "polarisation_of_plasmon_and_onset": "across c", "lowest_plasmon_eV": 10.8, "interband_onset_eV": null, "reflectance_percent": {"450 nm": 35, "550 nm": 45, "633 nm": 49, "650 nm": 49}, "permittivity_at_633_nm": {"ε1": -2.2, "ε2": 12}, "interband_ε2": {"0.5 eV": 55, "0.75 eV": 33, "1 eV": 24, "1.25 eV": 14, "1.5 eV": 12, "2 eV": 11, "3 eV": 8.1, "5 eV": 6.1}, "plasmonic_quality_−ε1/ε2_at_633_nm": 0.19, "colour_CIELAB": {"L*": 73, "a*": 1, "b*": 10, "C*": 10}, "sunlight_absorbed_by_an_opaque_piece_percent": 47, "daylight_through_a_10_nm_film_percent": 42, "width_of_hyperbolic_range_eV": 0.0, "absorption_of_a_small_sphere_in_water_um2_per_um3": {"400 to 700 nm": 24, "700 to 1350 nm": 9.1}, "mean_interband_ε2_from_800_to_2500_nm": 25}, "structure": {"cell": {"a": 4.817, "c": 10.784}, "sites": [["Ba", "2g", 0, 0.5, 0.2506], ["Pd", "1a", 0, 0, 0], ["Pd", "1b", 0.5, 0.5, 0], ["Pd", "2g", 0, 0.5, 0.6214], ["Ag", "1c", 0.5, 0.5, 0.5], ["Bi", "1d", 0, 0, 0.5], ["Bi", "2g", 0, 0.5, 0.8743]], "relaxed_in": "r²SCAN+rVV10", "starting_structure": "a calculated one from the Alexandria database"}, "ground_state": {"method": "r²SCAN+rVV10", "program": "dft", "energy_above_hull_meV_per_atom": 10, "magnetic_order": "none"}, "notes_on_the_results": {"notes": ["The free electrons' plasma energy is 3.72 eV (4.2 across c and 2.5 along c). The plasmon is given for light polarised across c, where the crystal conducts best. That polarisation's ε₁ first rises through zero at 1.53 eV, but with an ε₂ of 12 that is too damped to count as a plasmon. The lowest zero that is sharp, or has little loss, is the plasmon at 10.80 eV.", "For light polarised across c, the ε₂ of the transitions between bands is already over 1 at 0.3 eV, the lowest energy that is looked at, so no onset is given. A clear window, in which it stays under 1 just above the plasmon, is looked for only where the plasmon lies under 5 eV.", "At 633 nm, by axis, ε is 0.32 + 11i across c and −7.2 + 12i along c. Depending on the polarisation, it reflects 44% across c and 60% along c, a contrast of 17 points by the unrounded values.", "The absorption of a small sphere of it in water has no strong, clear peak between 0.5 and 5 eV, but rises to 62 μm² per μm³ by 5 eV. The sphere's plasmon needs ε₁ near −3.5 and a small ε₂.", "From 1.53 eV to 2.67 eV, ε₁ is negative for one polarisation and positive for another, and that is the widest of several such stretches. But to count as hyperbolic it has to be larger in size than ε₂ in both, and no such range is 0.05 eV wide. Within that stretch it comes nearest at 2.40 eV, where ε is 2.2 + 11i across c and −2.1 + 5.3i along c."]}, "run_times": {"this_property": ["r²SCAN+rVV10 single point with independent-particle optics (10 atoms, 256 k-points, 128-point k-mesh for the optics, 181 bands, k·p interpolation between the k-points): 2.8 min on 4 vCPUs (AMD EPYC)."]}}